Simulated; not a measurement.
{"formula": "Mg3Pt2AuGa3", "space_group": "P-62m", "property": "electric field gradients and quadrupole couplings", "method": {"name": "r²SCAN", "program": "dft", "known_error": "These runs use's own PAW data, which differ from the ground state's."}, "notes": ["The gradients are for atoms at rest. Vzz is the tensor's principal value of largest size. A coupling is the size of eQVzz/h, for the isotope's tabulated quadrupole moment Q (Stone, IAEA, INDC(NDS)-0833, 2021).", "Spin–orbit coupling is left out, which can move the gradients at and beside Pt and Au. In our tests it moved some heavy elements' by next to nothing, and Bi's in Bi₂Se₃ by over half.", "We haven't compared a gradient at Pt with measurement, so the known error doesn't cover it."], "caution": "Some of these results are doubtful; see the notes after them.", "structure": {"cell": {"a": 7.215, "c": 3.375}, "sites": [["Mg", "3f", 0.3874, 0, 0], ["Pt", "2d", "1/3", "2/3", 0.5], ["Au", "1a", 0, 0, 0], ["Ga", "3g", 0.7102, 0, 0.5]], "relaxed_in": "r²SCAN", "starting_structure": "a calculated one from the Open Quantum Materials Database"}, "values": {"sites": {"Mg": {"Vzz_1e21_V_per_m2": -0.87, "asymmetry": 0.51, "isotope": "25Mg", "quadrupole_coupling_size_MHz": 4.2, "highest_NQR_line_MHz": 1.2}, "Pt": {"Vzz_1e21_V_per_m2": 15.2, "asymmetry": 0.0}, "Au": {"Vzz_1e21_V_per_m2": 24.1, "asymmetry": 0.0, "Vzz_axis": "along c", "isotope": "197Au", "quadrupole_coupling_size_MHz": 319, "highest_NQR_line_MHz": 160}, "Ga": {"Vzz_1e21_V_per_m2": 6.98, "asymmetry": 0.27, "isotope": "69Ga", "quadrupole_coupling_size_MHz": 28.9, "highest_NQR_line_MHz": 14.6}}}, "ground_state": {"method": "r²SCAN", "program": "dft", "energy_above_hull_meV_per_atom": 52, "magnetic_order": "none"}, "notes_on_the_results": {"notes": ["By Löwdin's projections in the DFT code, Au's d orbitals hold 9.59 electrons, and dxy + dx²−y² − (dxz + dyz)/2 − dz² is +0.03, with z along the axis of Vzz. These counts move charge from anions to cations, so they compare only between sites with like neighbours, and to about 0.03 electron. A positive imbalance makes Vzz more positive, but uneven p orbitals, which aren't counted, often outweigh it.", "The gradient at Pt is what is left of large parts that cancel.", "The gradient at Au is less sure than the known error says. Those of linear gold(I) were 11 to 38% too small, and those of square-planar gold(III) up to 1.9 mm/s off, most of all where the measured one is near zero.", "At Mg, Pt and Ga, a coarser mesh of k-points may change the gradient by up to a quarter, or by 0.04 × 10²¹ V/m² where it is small."]}, "run_times": {"this_property": ["r²SCAN single point with electric field gradients (9 atoms, 3,456 k-points): 2.2 min on 4 vCPUs (Intel Xeon).", "r²SCAN single point with electric field gradients on a coarser k-mesh as a check (9 atoms, 1,539 k-points): 53 s on 4 vCPUs (Intel Xeon).", "r²SCAN single point (9 atoms, 735 k-points): 31 s on 4 vCPUs (AMD EPYC).", "Together these used 14 vCPU-minutes."]}}